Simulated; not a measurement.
{"formula": "TaNbZn", "space_group": "Cmme", "property": "optical response and colour of a metal", "method": {"name": "r²SCAN", "program": "dft", "known_error": "In our tests on 21 metals, its reflectance near 633 nm missed the measured one by 4 percentage points in the median, but by 19 to 28 in copper, TiN and AuAl₂, and in an earlier test by 38 in VN."}, "notes": ["The spectrum is that of independent particles, without local fields or spin–orbit coupling. The free electrons' damping isn't calculated, but taken as 0.1 eV. The transitions between bands are smeared by 0.1 eV, and their lifetimes, which would smooth peaks and dips, are left out.", "A reflectance is a flat surface's at normal incidence, and the colour is that of its mirror reflection in daylight. They and ε are means over polarisations. The film is free-standing and has that mean ε, and the sunlight is AM1.5G. The sphere is far smaller than the wavelength, and a value for a range is a mean over photon energy.", "The lowest plasmon is taken as the first energy at which ε₁ rises through zero with an ε₂ under 2, or under 5 if that zero is sharp. The strongest peak of energy loss can lie far higher. Over 8 eV ε₁ often grazes zero, so the plasmon can be many eV wide, and another zero could have counted. Its energy hasn't been tested against measurement."], "structure": {"cell": {"a": 3.414, "b": 4.376, "c": 13.533}, "sites": [["Ta", "4g", 0, 0.25, 0.0871], ["Nb", "4g", 0, 0.25, 0.7365], ["Zn", "4g", 0, 0.25, 0.4265]], "relaxed_in": "r²SCAN", "starting_structure": "a calculated one from the Alexandria database"}, "values": {"unscreened_plasma_energy_of_free_electrons_eV": 5.58, "least_unscreened_plasma_energy_over_polarisations_eV": 3.79, "polarisation_of_plasmon_and_onset": "along a", "lowest_plasmon_eV": 20.04, "interband_onset_eV": null, "reflectance_percent": {"450 nm": 52, "550 nm": 59, "633 nm": 62, "650 nm": 62}, "permittivity_at_633_nm": {"ε1": -6.7, "ε2": 24}, "interband_ε2": {"0.5 eV": 100, "0.75 eV": 80, "1 eV": 51, "1.25 eV": 30, "1.5 eV": 24, "2 eV": 23, "3 eV": 18, "5 eV": 12}, "plasmonic_quality_−ε1/ε2_at_633_nm": 0.28, "colour_CIELAB": {"L*": 81, "a*": 1, "b*": 6, "C*": 6}, "sunlight_absorbed_by_an_opaque_piece_percent": 33, "daylight_through_a_10_nm_film_percent": 21, "width_of_hyperbolic_range_eV": 0.0, "absorption_of_a_small_sphere_in_water_um2_per_um3": {"400 to 700 nm": 14, "700 to 1350 nm": 4.1}, "mean_interband_ε2_from_800_to_2500_nm": 54}, "ground_state": {"method": "r²SCAN", "program": "dft", "energy_above_hull_meV_per_atom": 107, "magnetic_order": "none"}, "notes_on_the_results": {"notes": ["The free electrons' plasma energy is 5.58 eV (6.6 along a, 6.0 along b and 3.8 along c). The plasmon is given for light polarised along a, where the crystal conducts best. That polarisation's ε₁ first rises through zero at 2.70 eV, but with an ε₂ of 17 that is too damped to count as a plasmon. The lowest zero that is sharp, or has little loss, is the plasmon at 20.04 eV.", "For light polarised along a, the ε₂ of the transitions between bands is already over 1 at 0.3 eV, the lowest energy that is looked at, so no onset is given. A clear window, in which it stays under 1 just above the plasmon, is looked for only where the plasmon lies under 5 eV.", "At 633 nm, depending on the polarisation, it reflects 58% along a, 63% along b and 66% along c, a contrast of 8 points.", "The absorption of a small sphere of it in water has no strong, clear peak between 0.5 and 5 eV, but rises to 42 μm² per μm³ by 5 eV. The sphere's plasmon needs ε₁ near −3.5 and a small ε₂.", "From 3.70 eV to 4.00 eV, ε₁ is negative for one polarisation and positive for another, and that is the widest of several such stretches. But to count as hyperbolic it has to be larger in size than ε₂ in both, and no such range is 0.05 eV wide. Within that stretch it comes nearest at 3.84 eV, where ε is 1.1 + 16i along a, −4.8 + 17i along b and −2.0 + 12i along c.", "The remaining notes are on the crystal's structure and ground state.", "The crystal's relaxation began in space group C2/m with 6 atoms in the primitive cell, and ended within 0.03 Å of the higher symmetry of space group Cmme."]}, "run_times": {"this_property": ["r²SCAN single point with independent-particle optics (6 atoms, 588 k-points, 91 bands, k·p interpolation between the k-points): 1.8 min on 4 vCPUs (Intel Xeon)."]}}